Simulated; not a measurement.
{"formula": "MoNiIr", "space_group": "P2_1/m", "property": "orbital make-up of the electronic states", "method": {"name": "r²SCAN, with Löwdin's projections of the states", "program": "our DFT code", "known_error": "In our tests on 61 crystals, our DFT code and VASP agreed within 0.05 eV on a centre and 1 point on a share nine times in ten, but another choice of orbitals often changes a share by 10 to 60% of itself, and typically moves a centre by 0.1 eV, or by 0.3 for an early metal's d and 0.7 for a metal's p."}, "notes": ["Our DFT code projects the states on free atoms' orbitals, made orthogonal by Löwdin's method, and our own script averages over energy, so counts and shares are approximate.", "A shell's centre is the mean energy of the middle 80% of its filled states, over all its element's atoms, and its marks are the means around their 10% and 90% points. Its count includes its share of the bonds, so a formally empty shell has one too.", "Energies are from the Fermi level, and states are counted down to −12 eV, or −17 for Mo 4d. A shell may have gaps between its marks, so its centre is a mean and needn't be a level. Weight in a distant band can pull a mark far out, and the centre too.", "Densities of states are of both spins, and are converged to about 5%, except beside narrow peaks and in dips. Those at the Fermi level are averaged over about 0.1 eV, so beside a steep edge they take in its tail.", "The rest of the states lies in shells that aren't named, such as most elements' outer s, or in no orbital, as between the atoms. Most metals' empty p shells aren't projected on, so their neighbours' counts and shares take in part of that weight.", "These states are calculated without spin–orbit coupling, which would split Ir 5d."], "structure": {"cell": {"a": 4.612, "b": 4.313, "c": 4.645, "beta": 119.61}, "sites": [["Mo", "2e", 0.1834, 0.25, 0.1845], ["Ni", "2e", 0.8444, 0.25, 0.4976], ["Ir", "2e", 0.4916, 0.25, 0.8246]], "relaxed_in": "r²SCAN", "starting_structure": "a calculated one from the Alexandria database"}, "values": {"filled_shells": {"Mo 4d": {"electrons_per_atom": 5.3, "centre_eV": -3.07, "lower_mark_eV": -5.9, "upper_mark_eV": -0.7}, "Ni 3d": {"electrons_per_atom": 8.8, "centre_eV": -2.04, "lower_mark_eV": -4.2, "upper_mark_eV": -0.7}, "Ir 5d": {"electrons_per_atom": 7.8, "centre_eV": -3.81, "lower_mark_eV": -5.9, "upper_mark_eV": -1.1}}, "states_at_the_fermi_level_per_eV_per_atom": 0.74, "mean_states_per_eV_per_atom_in_ranges_from_the_fermi_level": {"−1.5 to 0 eV": 1.24, "−0.3 to 0 eV": 0.79, "0 to 0.3 eV": 0.65, "0 to 1.5 eV": 0.69}, "shares_at_the_fermi_level_percent": {"Ir 5d": 31, "Mo 4d": 29, "Ni 3d": 29, "the rest": 10}, "states_at_the_fermi_level_per_eV_per_atom_of_its_element": {"Mo 4d": 0.66, "Ni 3d": 0.66, "Ir 5d": 0.69}}, "ground_state": {"method": "r²SCAN", "program": "our DFT code", "energy_above_hull_meV_per_atom": 17, "magnetic_order": "none"}, "notes_on_the_results": {"notes": ["Within 1.5 eV of the Fermi level the density of states, per eV and atom and averaged over about 0.1 eV, is highest (1.81) at −1.20 eV. Within 1.5 eV of the Fermi level it is lowest (0.42) at +0.40 eV."]}, "run_times": {"this_property": ["Our DFT code, r²SCAN single point with density of states (6 atoms, 648 k-points, 3,840-point k-mesh for the density of states): 28 s on 16 vCPUs (AMD EPYC)."]}}